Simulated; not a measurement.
{"formula": "Au2Al2Se3S", "space_group": "C2", "property": "effective masses", "method": {"name": "r²SCAN without spin–orbit coupling or phonons, as the bare bands' conductivity masses, averaged over each edge's carriers at 300 K", "program": "The DFT code and BoltzTraP2 26.3.1", "known_error": "In our tests against HSE06 with spin–orbit coupling, r²SCAN's mean masses were 8% off for the electrons of 12 semiconductors and 13% off for the holes of nine, which were mostly too light."}, "notes": ["A carrier's mass is the harmonic mean over directions.", "The distance to the next band is the least at one k-point, among the states within 0.1 eV of the edge.", "Spin–orbit coupling on its heavy atoms can change the masses markedly.", "Coordinates of k are in the reciprocal axes of the conventional cell.", "The remaining notes are on the crystal's structure and ground state.", "The gap in r²SCAN is typically 20 to 30% too narrow, by our tests.", "With spin–orbit coupling a gap in r²SCAN is usually too narrow, so it needn't be nearer the real one than the gap without."], "caution": "The crystal's structure or ground state is in some doubt; see the notes after the results.", "structure": {"cell": {"a": 12.043, "b": 6.035, "c": 6.051, "beta": 120.71}, "sites": [["Au", "4c", 0.1336, 0, 0.7024], ["Al", "4c", 0.1249, 0.4893, 0.3547], ["Se", "2a", 0, 0.7211, 0], ["Se", "4c", 0.226, 0.1908, 0.2524], ["S", "2b", 0, 0.3138, 0.5]], "relaxed_in": "r²SCAN", "starting_structure": "a calculated one from the Open Quantum Materials Database"}, "values": {"electron_mass_mₑ": 0.39, "electron_masses_by_direction_mₑ": {"at 22° from the normal to the bc plane": 0.29, "at 19° from [10−1]": 0.36, "along b": 0.63}, "electron_density_of_states_mass_mₑ": 0.55, "effective_density_of_conduction_states_at_300_K_per_cm3": 1e+19, "conduction_bottom_at": "near k = (0, 0.06, 0)", "distance_to_the_next_conduction_band_eV": 0.1, "hole_mass_mₑ": 1.5, "hole_masses_by_direction_mₑ": {"at 2° from a": 0.7, "at 2° from the normal to the ab plane": 3.0, "along b": 3.4}, "hole_density_of_states_mass_mₑ": 2.3, "effective_density_of_valence_states_at_300_K_per_cm3": 8.6e+19, "valence_top_at": "zone-boundary point k = (1, 0, 0)", "distance_to_the_next_valence_band_eV": 0.2}, "ground_state": {"method": "r²SCAN", "program": "dft", "energy_above_hull_meV_per_atom": 95, "magnetic_order": "none"}, "notes_on_the_results": {"notes": ["The remaining notes are on the crystal's structure and ground state.", "The crystal's relaxation moved far from the starting structure."]}, "run_times": {"this_property": ["r²SCAN single point with band energies, 2 runs (8 atoms, 60 k-points): 20 s (bands at 1 k-point) and 32 s (bands at 86 k-points) on 4 vCPUs (Intel Xeon).", "r²SCAN single point with band energies, 4 runs (8 atoms, 60 k-points): from 7 s (bands at 287 k-points) to 35 s (bands at 320 k-points) on 16 vCPUs, summing to 59 s.", "BoltzTraP2, band interpolation and Boltzmann transport (8 atoms, 4 bands, 591 irreducible k-points): 5 s on 4 vCPUs (Intel Xeon).", "Together these used 20 vCPU-minutes."]}}